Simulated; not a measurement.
{"subject": "Diffusion of one Mg adatom on bare α-Al₂O₃(0001)", "series": ["Adatoms on bare α-Al₂O₃(0001), in which the adatom changes", "Mg adatoms on bare faces of compounds and semiconductors, in which the substrate changes"], "substrate": "The cell has Al₅₆O₈₄ and one adatom, in 12.58 × 12.58 Å at 120°, and is 22.3 Å high. The slab was cut from the bulk crystal, with 4 Al–O₃–Al layers, of which the lowest is held. Its back is bare. Its lattice constants are r²SCAN+rVV10's. The clean slab was relaxed in each semilocal method, also from one random shake, which found nothing lower by over 0.02 eV.", "method": {"r²SCAN+rVV10": "Plane-wave PAW in the DFT code, with a cutoff of 570 eV (the middle of a smooth one), 2 × 2 k-points centred on Γ, Gaussian smearing of 0.01 eV extrapolated to zero, and a dipole correction. Spin is collinear, with a free moment. Each site and saddle is converged to 0.03 eV/Å on DFT's own forces, and each saddle's DFT curvature along its path is negative or nearly zero, unless a doubt says otherwise. Forces had an SCF tolerance of 1e-6 eV an atom, which is looser than the default. Each energy had the default, and the program's search for lower electronic states.", "rev-vdW-DF2": "Converged in the same way in the same cell, with a cutoff of 510 eV. r²SCAN+rVV10's points didn't give its barriers, so it had a search of its own, from those paths.", "PBEsol": "Converged in the same way in the same cell, with a cutoff of 510 eV. r²SCAN+rVV10's points didn't give its barriers, so it had a search of its own, from those paths.", "HSE06+D3(BJ)": "Single points on r²SCAN+rVV10's structures, at 510 eV, with the search for lower electronic states. D3 has its published weights, under which its coefficients can jump along a path, so the barriers are HSE06's without it. Only each route's highest saddle was repeated.", "search": "The learned potential PET-MAD-S v1.6.0, corrected to this case's 122 r²SCAN+rVV10 points, proposed the structures. From 11 unlike places it found 4 sites and traced 28 paths between sites. Exchange with the surface's atoms isn't covered. Every energy here is DFT's, but which sites a saddle joins, and the stability of each point in other directions, rest on that corrected potential. Further rounds let routes stop at minima beneath the surface that lie above the lowest site, but DFT converged no lower route, so the sites and routes are the earlier rounds'.", "left_out": "The energies have no zero-point or thermal part, and no spin–orbit coupling. The cell is neutral, and the surface has no defects but those named."}, "known_errors": ["Against 87 measured barriers on flat faces, mostly of metals, r²SCAN+rVV10's median error is 26% (0.08 eV), more often too high than too low, which misses our mark of 20%. Between cases that share an adatom or a substrate and differ by over 0.1 eV, it has the right order in 169 of 186 pairs, with a mean error of 47% of the mean difference. The measurements have errors too, and those of different laboratories sometimes differ severalfold. Only 9 of them aren't on metals (Ge(001), Si(001), TiO2(110), graphene), and there the median error is 31% (0.09 eV), or 26% in PBEsol.", "Against 26 measured adsorption energies of metal atoms, nearly all on metals, r²SCAN+rVV10's median error is 26% (0.53 eV; always guessing the measured median gives 15%), and it binds too strongly in 21. That misses our mark of 10%.", "A harder search from other starts, begun on another potential, was made for 19 random cases of this sort (4 slower ones, on the less symmetric faces above all, had not ended, and may do worse). It changed 1 of 18 barriers by over 0.03 eV (+0.12 eV), and 3 more had a value in only one of the searches. Rearranged structures are only met by chance, and it met one over 0.1 eV below the usual search's lowest in 4 of those cases. In one its lowest site was 0.1 eV (3%) lower.", "Thicker or wider slabs of this sort weren't tried with an adatom."], "meanings": "An adsorption energy is from the clean slab and the free atom, and is negative where the atom binds. A barrier for hopping is the highest saddle on the lowest route that was found from the adatom's lowest site to a copy of it, less that site's energy. A structure counts as rearranged, and not as a site, if an atom of the slab has left its place, or if the adatom lies over 2 Å below where it would touch the slab from above (by covalent radii).", "doubts": ["Some of these results are doubtful; see the notes after them."], "energies_eV": {"barrier for hopping, in the easiest direction": {"r²SCAN+rVV10": 0.79, "PBEsol": 0.581, "HSE06": 0.609}, "adsorption energy": {"r²SCAN+rVV10": -1.701, "rev-vdW-DF2": -1.239, "PBEsol": -1.299, "HSE06+D3(BJ)": -1.488}}, "not_found": ["rev-vdW-DF2 has no barrier for hopping in the easiest direction, as it didn't converge on a saddle at the top of the path."], "agreement_between_methods": ["The barrier for hopping spans 0.209 eV among these 3 methods, or 32% of their mean size.", "The adsorption energy spans 0.462 eV among these 4 methods, or 32% of their mean size.", "They agree on the sign of each energy that more than one of them gives."], "rates_per_second": {"about": "At 25, 100, 250 and 400 °C, for crossing one copy of that saddle from the site that its barrier counts from, by transition-state theory with no tunnelling or recrossing. Every method takes r²SCAN+rVV10's prefactors, which treat the adatom alone, on a held slab, as a quantum harmonic oscillator. The prefactors haven't been checked against measurements, and an error of 0.1 eV in a barrier changes a rate 49-fold at 25 °C and 5.6-fold at 400 °C.", "hopping, in the easiest direction": {"prefactor": "1.7e13, 1.6e13, 1.5e13, 1.5e13 (from vibrations of 7.5, 8.1 and 10.3 THz at the site, and 5.1 and 8.3 THz across the saddle)", "r²SCAN+rVV10": "7.4e-1, 3.4e2, 3.8e5, 1.8e7", "PBEsol": "2.5e3, 2.3e5, 3.9e7, 6.7e8", "HSE06": "8.5e2, 9.5e4, 2.1e7, 4.1e8", "fastest_over_slowest": "3.4e3, 6.6e2, 1.0e2, 37"}}, "routes_in_r²SCAN+rVV10": {"barrier for hopping, in the easiest direction": "Routes of this height span the whole plane. On the corrected potential one of them has 4 moves, of 0.2, 2.7, 2.7 and 0.2 Å, and advances by (0.9, -4.7) Å. A move of under 0.3 Å is the surface's own rearrangement, such as a dimer's flip."}, "sites_and_saddles_in_r²SCAN+rVV10": {"lowest site": {"nearest_neighbours_A": "1 O at 2.02, 1 O at 2.03, 1 O at 2.04, 1 Al at 2.71, 1 Al at 2.88, 1 Al at 2.89", "height_over_the_clean_slab's_outermost_atom_A": 1.25, "most_displaced_atom_of_the_slab": "Al, by 0.62 Å", "adatom's_Bader_charge_e": 1.38, "adatom's_Hirshfeld_moment_muB": -0.01, "highest_filled_and_lowest_empty_level_at_the_sampled_k_points_from_the_vacuum_eV": {"r²SCAN+rVV10": [-4.38, -2.59], "HSE06+D3(BJ)": [-4.55, -2.44]}, "atoms_around_the_adatom_A": "Mg 0.00 0.00 0.00; O 1.39 -0.50 -1.37; O -0.25 1.45 -1.40; O -1.11 -0.95 -1.42; Al -0.02 -0.02 -2.71; Al -0.89 -2.61 -0.82; Al -1.81 2.09 -0.83; Al 2.76 0.51 -1.86; O -3.02 1.03 -1.43; Al 1.78 -2.09 -2.21; O 0.64 -3.17 -1.41; Al -2.66 -0.51 -2.26; O 2.42 2.15 -1.43; Al 0.90 2.61 -2.23; O 1.24 1.11 -3.51; O -1.56 0.44 -3.58; O 0.43 -1.59 -3.58"}, "saddle of the hop": {"energy_over_the_lowest_site_eV": 0.79, "nearest_neighbours_A": "1 O at 2.04, 1 O at 2.47, 1 Al at 2.71, 1 O at 2.80, 1 Al at 2.83", "height_over_the_clean_slab's_outermost_atom_A": 1.66, "most_displaced_atom_of_the_slab": "Al, by 0.60 Å", "adatom's_Bader_charge_e": 0.91, "adatom's_Hirshfeld_moment_muB": 0.37, "highest_filled_and_lowest_empty_level_at_the_sampled_k_points_from_the_vacuum_eV": {"r²SCAN+rVV10": [-4.15, -2.08], "HSE06+D3(BJ)": [-4.26, -2.0]}, "adatom's_rough_share_of_the_motion_along_the_path": 0.94, "atoms_around_the_adatom_A": "Mg 0.00 0.00 0.00; O -0.95 -0.39 -1.76; O 1.66 0.21 -1.82; Al 1.98 -1.42 -1.18; O -0.21 2.16 -1.77; Al 0.20 0.66 -2.74; O 0.71 -2.43 -1.84; Al -2.55 0.14 -2.26; Al -0.68 -1.93 -2.92; O -2.80 1.79 -1.83; Al 1.06 3.27 -1.64; O -1.90 -2.85 -1.79; O 0.42 -0.76 -3.99; O 2.63 2.67 -1.81"}, "other site 1": {"energy_over_the_lowest_site_eV": 0.658, "nearest_neighbours_A": "1 O at 2.11, 1 O at 2.12, 1 O at 2.13, 1 Al at 2.54, 2 Al at 2.90", "height_over_the_clean_slab's_outermost_atom_A": 1.37, "most_displaced_atom_of_the_slab": "Al, by 0.57 Å", "adatom's_Bader_charge_e": 1.28, "adatom's_Hirshfeld_moment_muB": 0.02, "highest_filled_and_lowest_empty_level_at_the_sampled_k_points_from_the_vacuum_eV": {"r²SCAN+rVV10": [-4.38, -2.61]}, "atoms_around_the_adatom_A": "Mg 0.00 0.00 0.00; O -1.11 -1.03 -1.46; O -0.36 1.46 -1.50; O 1.43 -0.45 -1.51; Al 0.01 -0.01 -2.54; Al 0.89 2.58 -0.97; Al 1.77 -2.09 -0.95; Al -2.74 -0.57 -1.94; O 2.40 2.00 -1.56; O 0.51 -3.13 -1.53; O -2.97 1.09 -1.55; Al 2.66 0.51 -2.66; Al -0.87 -2.61 -2.61; Al -1.83 2.08 -2.63; O -1.47 0.45 -3.64; O 1.08 0.94 -3.72; O 0.24 -1.46 -3.70"}}, "in_the_other_searches": {"rev-vdW-DF2": {"lowest site": {"nearest_neighbours_A": "1 O at 2.05, 1 O at 2.06, 1 O at 2.07, 1 Al at 2.76, 1 Al at 2.90, 1 Al at 2.91", "size_of_the_adatom's_moment_muB": 0.01}}, "PBEsol": {"lowest site": {"nearest_neighbours_A": "1 O at 2.05, 1 O at 2.09, 1 O at 2.15, 1 Al at 2.66, 1 Al at 2.76", "size_of_the_adatom's_moment_muB": 0.0}, "saddle of the easiest hop": {"nearest_neighbours_A": "1 O at 2.11, 1 O at 2.30, 1 O at 2.36, 1 Al at 2.66, 1 Al at 2.67", "size_of_the_adatom's_moment_muB": 0.0}}}, "clean_surface": {"band_edges_on_a_Γ_centred_3x3_mesh_from_the_vacuum_eV": {"r²SCAN+rVV10": [-6.64, -1.28], "HSE06+D3(BJ)": [-7.36, -1.19]}, "the_same_at_the_k_points_of_the_adatom's_runs,_which_can_miss_the_edges": {"r²SCAN+rVV10": [-6.65, -1.28], "HSE06+D3(BJ)": [-7.36, -1.19]}}, "free_atom": {"moment_muB": {"r²SCAN+rVV10": 0.0, "rev-vdW-DF2": 0.0, "PBEsol": 0.0, "HSE06+D3(BJ)": 0.0}}, "notes_on_the_results": {"doubts": ["The separate search in PBEsol gave a lower barrier for hopping in the easiest direction. Its saddle isn't quite r²SCAN+rVV10's, so the difference may be a missed path's, and not the functional's.", "For the other site 1, the program warned in r²SCAN+rVV10 of cancelled moments."]}, "run_times": ["r²SCAN+rVV10 relaxation of a clean slab (140 atoms): 122 s on 16 vCPUs (AMD EPYC).", "search for sites and paths on the learned potential PET-MAD-S v1.6.0 (141 atoms): 313 s on 16 vCPUs (AMD EPYC).", "r²SCAN+rVV10 single points that steer the search in the DFT code, 19 runs (141 atoms): 99 to 817 s each on 16 vCPUs (AMD EPYC, AMD EPYC 9755, Intel Xeon, Intel Xeon 6975P-C).", "search for sites and paths on the learned potential PET-MAD-S v1.6.0, corrected to the DFT points so far, 27 runs (141 atoms): 340 to 11,783 s each on 16 vCPUs (AMD EPYC, Intel Xeon).", "r²SCAN+rVV10 points that settle a minimum, and its search for lower states, in the DFT code, 5 runs (141 atoms): 556 to 1,337 s each on 16 vCPUs (AMD EPYC, Intel Xeon).", "r²SCAN+rVV10 points that settle a saddle, and its search for lower states, in the DFT code, 6 runs (141 atoms): 334 to 2,077 s each on 16 vCPUs (AMD EPYC, Intel Xeon).", "r²SCAN+rVV10 single point of a clean slab, with the search for lower states, in the DFT code (140 atoms): 86 s on 16 vCPUs (AMD EPYC).", "r²SCAN+rVV10 states of a free atom in the DFT code (1 atoms): 65 s on 8 vCPUs (AMD EPYC).", "r²SCAN+rVV10 single point of a clean slab, for its band edges, in the DFT code (140 atoms): 7 s on one H200.", "r²SCAN+rVV10 single points for the adatom's vibrations in the DFT code, 2 runs (141 atoms): 471 to 898 s each on 16 vCPUs (AMD EPYC, Intel Xeon).", "rev-vdW-DF2 relaxation of a clean slab, 2 runs (140 atoms): 38 to 156 s each on 16 vCPUs (AMD EPYC).", "rev-vdW-DF2 single point of a clean slab, with the search for lower states, in the DFT code (140 atoms): 111 s on 16 vCPUs (AMD EPYC).", "rev-vdW-DF2 states of a free atom in the DFT code (1 atoms): 17 s on 8 vCPUs (AMD EPYC).", "rev-vdW-DF2 points that settle a minimum, and its search for lower states, in the DFT code, 2 runs (141 atoms): 614 to 1,413 s each on 16 vCPUs (Intel Xeon, Intel Xeon 6975P-C).", "rev-vdW-DF2 points that settle a saddle, and its search for lower states, in the DFT code, 3 runs (141 atoms): 190 to 2,312 s each on 16 vCPUs (AMD EPYC, Intel Xeon, Intel Xeon Platinum 8175M).", "rev-vdW-DF2 single points that steer the search in the DFT code, 6 runs (141 atoms): 105 to 324 s each on 16 vCPUs (AMD EPYC 9755, Intel Xeon 6975P-C, Intel Xeon Platinum 8488C).", "rev-vdW-DF2 single points that steer the search in the DFT code, 6 runs (141 atoms): 9 to 15 s each on one H100.", "rev-vdW-DF2 points that settle a saddle, and its search for lower states, in the DFT code, 10 runs (141 atoms): 51 to 151 s each on one H100.", "rev-vdW-DF2 points that settle a minimum, and its search for lower states, in the DFT code, 2 runs (141 atoms): 43 s each on one H100.", "PBEsol relaxation of a clean slab, 2 runs (140 atoms): 20 to 128 s each on 16 vCPUs (AMD EPYC).", "PBEsol single point of a clean slab, with the search for lower states, in the DFT code (140 atoms): 84 s on 16 vCPUs (AMD EPYC).", "PBEsol states of a free atom in the DFT code (1 atoms): 8 s on 8 vCPUs (AMD EPYC).", "PBEsol points that settle a minimum, and its search for lower states, in the DFT code (141 atoms): 408 s on 16 vCPUs (AMD EPYC).", "PBEsol points that settle a saddle, and its search for lower states, in the DFT code, 2 runs (141 atoms): 741 to 1,331 s each on 16 vCPUs (Intel Xeon).", "PBEsol single points that steer the search in the DFT code, 5 runs (141 atoms): 54 to 204 s each on 16 vCPUs (AMD EPYC 9755, Intel Xeon 6975P-C).", "PBEsol single points that steer the search in the DFT code, 3 runs (141 atoms): 9 to 24 s each on one H100.", "PBEsol points that settle a minimum, and its search for lower states, in the DFT code, 3 runs (141 atoms): 46 to 91 s each on one H100.", "PBEsol points that settle a saddle, and its search for lower states, in the DFT code, 2 runs (141 atoms): 57 to 128 s each on one H100.", "HSE06+D3(BJ) single point of a clean slab, with the search for lower states, in the DFT code (140 atoms): 36 s on one H200.", "HSE06+D3(BJ) states of a free atom in the DFT code (1 atoms): 50 s on 8 vCPUs (AMD EPYC 9755).", "HSE06+D3(BJ) single point of a clean slab, for its band edges, in the DFT code (140 atoms): 9 s on one H200.", "HSE06+D3(BJ) single points, with the search for lower states, in the DFT code (141 atoms): 109 s on one H100."]}